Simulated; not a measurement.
{"formula": "LaNiIO6", "space_group": "P312", "property": "effective masses", "method": {"name": "r²SCAN without spin–orbit coupling or phonons, as the bare bands' conductivity masses, averaged over each edge's carriers at 300 K", "program": "The DFT code and BoltzTraP2 26.3.1", "known_error": "We have no test on magnets or on bands as narrow as its holes', whose masses depend strongly on the functional, and whose real carriers often hop as small polarons."}, "notes": ["A carrier's mass is the harmonic mean over directions.", "The distance to the next band is the least at one k-point, among the states within 0.1 eV of the edge.", "The masses are averaged over magnetic domains.", "The moments are held in their order, which a real crystal may have lost at 300 K. Another order, even of nearly the same energy, can halve or double a heavy mass.", "The magnetic cell is 4 times as large as the crystal's primitive cell. That folds the bands, so the next band can be the same one, brought from another wavevector.", "The remaining notes are on the crystal's structure and ground state.", "r²SCAN can choose the wrong magnetic order, or give one to a crystal that really has none."], "caution": "The crystal's structure or ground state is in some doubt; see the notes after the results.", "structure": {"cell": {"a": 5.194, "c": 5.175}, "sites": [["La", "1a", 0, 0, 0], ["Ni", "1d", "1/3", "2/3", 0.5], ["I", "1f", "2/3", "1/3", 0.5], ["O", "6l", 0.3807, 0.024, 0.7078]], "relaxed_in": "r²SCAN", "starting_structure": "a calculated one from the Alexandria database"}, "values": {"electron_mass_mₑ": 0.98, "electron_masses_by_direction_mₑ": {"in the ab plane": 1.1, "along c": 0.81}, "electron_density_of_states_mass_mₑ": 0.93, "effective_density_of_conduction_states_at_300_K_per_cm3": 2.2e+19, "distance_to_the_next_conduction_band_of_its_spin_eV": 0.35, "hole_mass_mₑ": 11, "hole_masses_by_direction_mₑ": {"in the ab plane": 7.6, "along c": 49}, "hole_density_of_states_mass_mₑ": 10, "effective_density_of_valence_states_at_300_K_per_cm3": 8.3e+20, "distance_to_the_next_valence_band_of_its_spin_eV": 0.0}, "ground_state": {"method": "r²SCAN", "program": "dft", "energy_above_hull_meV_per_atom": 0, "magnetic_order": "antiferromagnetic"}, "notes_on_the_results": {"notes": ["The remaining notes are on the crystal's structure and ground state.", "Without a U, the gap in r²SCAN of a compound with moments on an open d shell can be several times too narrow."]}, "run_times": {"this_property": ["r²SCAN single point with band energies, 7 runs (36 atoms, 128 k-points, spin-polarised): from 96 s (bands at 42 k-points) to 7.1 min (bands at 247 k-points) on 16 vCPUs (Intel Xeon), summing to 33 min.", "BoltzTraP2, band interpolation and Boltzmann transport (36 atoms, 28 bands, 336 irreducible k-points): 7 s on 4 vCPUs (AMD EPYC).", "Together these used 8.7 vCPU-hours."]}}